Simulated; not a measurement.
{"formula": "BaAuSe2", "space_group": "P4mm", "property": "electric field gradients and quadrupole couplings", "method": {"name": "r²SCAN+rVV10", "program": "dft", "known_error": "These runs use's own PAW data, which differ from the ground state's."}, "notes": ["The gradients are for atoms at rest. Vzz is the tensor's principal value of largest size. A coupling is the size of eQVzz/h, for the isotope's tabulated quadrupole moment Q (Stone, IAEA, INDC(NDS)-0833, 2021).", "Spin–orbit coupling is left out, which can move the gradients at and beside Au. In our tests it moved some heavy elements' by next to nothing, and Bi's in Bi₂Se₃ by over half."], "caution": "Some of these results are doubtful; see the notes after them.", "values": {"sites": {"Ba": {"Vzz_1e21_V_per_m2": -3.48, "asymmetry": 0.0, "isotope": "137Ba", "quadrupole_coupling_size_MHz": 19.9, "highest_NQR_line_MHz": 9.94}, "Au": {"Vzz_1e21_V_per_m2": 18.6, "asymmetry": 0.0, "Vzz_axis": "along c", "isotope": "197Au", "quadrupole_coupling_size_MHz": 246, "highest_NQR_line_MHz": 123}, "Se": {"Vzz_1e21_V_per_m2": 46.0, "asymmetry": 0.23}}}, "structure": {"cell": {"a": 5.133, "c": 4.309}, "sites": [["Ba", "1a", 0, 0, 0], ["Au", "1b", 0.5, 0.5, 0.4081], ["Se", "2c", 0.5, 0, 0.4911]], "relaxed_in": "r²SCAN+rVV10", "starting_structure": "a calculated one from the Alexandria database"}, "ground_state": {"method": "r²SCAN+rVV10", "program": "dft", "energy_above_hull_meV_per_atom": 67, "magnetic_order": "none"}, "notes_on_the_results": {"notes": ["By Löwdin's projections in the DFT code, Au's d orbitals hold 9.60 electrons, and dxy + dx²−y² − (dxz + dyz)/2 − dz² is −0.20, with z along the axis of Vzz. These counts move charge from anions to cations, so they compare only between sites with like neighbours, and to about 0.03 electron. A positive imbalance makes Vzz more positive, but uneven p orbitals, which aren't counted, often outweigh it.", "The gradient at Au is less sure than the known error says. Those of linear gold(I) were 11 to 38% too small, and those of square-planar gold(III) up to 1.9 mm/s off, most of all where the measured one is near zero.", "At Ba and Se, a coarser mesh of k-points may change the gradient by up to a quarter, or by 0.04 × 10²¹ V/m² where it is small.", "The remaining notes are on the crystal's structure and ground state.", "The crystal's relaxation began in space group Pmm2 with 4 atoms in the primitive cell, and ended within 0.03 Å of the higher symmetry of space group P4mm."]}, "run_times": {"this_property": ["r²SCAN+rVV10 single point with electric field gradients (4 atoms, 8,704 k-points): 3.5 min on 4 vCPUs (Intel Xeon).", "r²SCAN+rVV10 single point with electric field gradients on a coarser k-mesh as a check (4 atoms, 3,328 k-points): 1.8 min on 4 vCPUs (Intel Xeon).", "r²SCAN+rVV10 single point (4 atoms, 1,782 k-points): 37 s on 4 vCPUs (AMD EPYC).", "Together these used 24 vCPU-minutes."]}}